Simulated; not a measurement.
{"formula": "CaMoO4", "space_group": "I4_1/a", "property": "electronic permittivity and Born charges", "method": {"name": "HSE06 perturbation theory, with the ions held, on the structure from r²SCAN", "program": "dft", "known_error": "In our tests of HSE06 on 19 crystals without moments, the electronic permittivity was typically 2% from the measured one, and at worst 35% too low."}, "notes": ["The indices and the reflectance, at normal incidence, hold well below the gap and above the vibrations, and the polarisability is by Clausius and Mossotti's relation. A single permittivity is a mean over directions, and the single index and the reflectance follow from the mean electronic permittivity. The principal indices are listed lowest first, and the birefringence is their spread.", "Tensors have x along a and y in the plane of a and b, and a Born tensor is that of the atom at its site's listed position, with a row for each direction of the field.", "The structure's stability wasn't tested in HSE06.", "The remaining notes are on the crystal's structure and ground state.", "In a wide-gap oxide of Ti, V, Nb, Ta, Mo or W, the gap in r²SCAN is typically 0 to 15% below the measured edge of absorption, by our tests."], "caution": "The crystal's structure or ground state is in some doubt; see the notes after the results.", "structure": {"origin_choice": 2, "cell": {"a": 5.226, "c": 11.383}, "sites": [["Ca", "4a", 0, 0.25, 0.125], ["Mo", "4b", 0, 0.25, 0.625], ["O", "16f", 0.1506, 0.0075, 0.7097]], "relaxed_in": "r²SCAN", "starting_structure": "a measured one from the Crystallography Open Database"}, "values": {"electronic_permittivity": 3.57, "refractive_index": 1.89, "principal_refractive_indices": [1.89, 1.89, 1.892], "birefringence": 0.003, "reflectance_below_the_gap": 0.095, "electronic_polarisability_Å3_per_formula_unit": 8.57, "electronic_permittivity_tensor": [[3.57, 0, 0], [0, 3.57, 0], [0, 0, 3.58]], "born_charges_e": [{"site": "Ca", "mean": 2.86, "tensor": [[2.96, -0.17, 0], [0.17, 2.96, 0], [0, 0, 2.67]]}, {"site": "Mo", "mean": 4.68, "tensor": [[4.56, 0.29, 0], [-0.29, 4.56, 0], [0, 0, 4.92]]}, {"site": "O", "mean": -1.89, "tensor": [[-1.59, 0.73, -0.66], [0.78, -2.17, 0.74], [-0.54, 0.87, -1.9]]}]}, "measured": ["The measured refractive index is 1.946, for light of 2,000 nm polarised along c, by minimum deviation in a prism, on a single crystal (Bond, Journal of Applied Physics, 1965).", "The measured refractive index is 1.939, for light of 2,000 nm polarised in the basal plane, by minimum deviation in a prism, on a single crystal (Bond, Journal of Applied Physics, 1965).", "An index that is measured with visible or near-infrared light lies above its long-wavelength limit, and the more so the nearer the light is to the gap.", "Measured: refractive index 1.97.", "Measured: refractive index 1.974 (powellite, tetragonal, at 589 nm).", "Measured: size of the birefringence 0.011 (powellite, at 589 nm)."], "ground_state": {"method": "r²SCAN", "program": "dft", "energy_above_hull_meV_per_atom": 0, "magnetic_order": "none"}, "notes_on_the_results": {"notes": ["The remaining notes are on the crystal's structure and ground state.", "Learned potentials relaxed some other structures of this formula and put them higher, and DFT didn't calculate them, so one may still be lower."]}, "run_times": {"this_property": ["HSE06 single point (12 atoms, 16 k-points): 17 s on 16 vCPUs (AMD EPYC).", "HSE06 DFPT permittivity and Born charges with their ground state (12 atoms, 16 k-points): 48 s on 16 vCPUs (AMD EPYC).", "Together these used 17 vCPU-minutes."]}}